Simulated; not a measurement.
{"formula": "KTaO3", "space_group": "Pm-3m", "property": "band gap", "method": {"name": "HSE06, without phonons or spin–orbit coupling, but for the values that name the coupling", "program": "dft", "known_error": "In our tests on 25 oxides of early transition metals to which it gave 2 to 4 eV, HSE06 missed the measured gap, mostly an edge of absorption, by 0.4 eV on average, and was usually too wide."}, "notes": ["The change that spin–orbit coupling makes to the gap is from HSE06 made self-consistent with it."], "caution": "The crystal's structure or ground state is in some doubt; see the notes after the results.", "structure": {"cell": {"a": 3.99}, "sites": [["K", "1a", 0, 0, 0], ["Ta", "1b", 0.5, 0.5, 0.5], ["O", "3c", 0, 0.5, 0.5]], "relaxed_in": "r²SCAN", "starting_structure": "a measured one from the Crystallography Open Database"}, "values": {"band_gap_eV": 3.58, "gap_type": "indirect", "valence_top_at": "R", "conduction_bottom_at": "Γ", "least_direct_gap_eV": 4.23, "least_direct_gap_at": "Γ", "band_gap_with_spin_orbit_eV": 3.44, "least_direct_gap_with_spin_orbit_eV": 4.02}, "measured": ["The measured band gap is 3.55 eV, an indirect gap, at room temperature, by spectroscopic ellipsometry, on a bulk crystal, taken here to be of the form with space group Pm-3m (Tyunina et al., Science and Technology of Advanced Materials, 2015).", "The measured least direct gap is 4.35 eV, at an unstated temperature, by spectroscopic ellipsometry, on a single crystal (Jellison et al., Physical Review B, 2006).", "A measured gap includes the effects of vibrations and of spin–orbit coupling, which usually narrow it, and an optical one is lower again by the exciton's binding. Where the gap is indirect, a value that isn't said to be direct or indirect may be the lowest direct gap.", "Measured: band gap 3.5 eV (n-type).", "Measured: band gap 3.5 eV (perovskite).", "Measured: smallest direct gap 4.15 eV (295 K, spectroscopic ellipsometry)."], "ground_state": {"method": "r²SCAN", "program": "dft", "energy_above_hull_meV_per_atom": 0, "band_gap_eV": 2.62, "band_gap_with_spin_orbit_eV": 2.48, "magnetic_order": "none"}, "notes_on_the_results": {"notes": ["The remaining notes are on the crystal's structure and ground state.", "Learned potentials relaxed some other structures of this formula and put them higher, and DFT didn't calculate them, so one may still be lower."]}, "run_times": {"this_property": ["HSE06 single point, 2 runs (5 atoms): 5 s (128 k-points) and 6 s (54 k-points) on 16 vCPUs (AMD EPYC).", "HSE06+SOC single point (5 atoms, 54 k-points): 13 s on 16 vCPUs (Intel Xeon).", "Together these used 6.4 vCPU-minutes."]}}